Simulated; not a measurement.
{"formula": "YbVO3", "space_group": "P-1", "property": "magnetic ground state among collinear orders", "method": {"name": "r²SCAN+U (U = 1 eV on V)", "program": "dft", "known_error": "On oxides and halides with a U in our tests, it told rightly whether a magnet has a net moment or is an antiferromagnet in 158 of 184, missed measured ordered moments by 0.3 μB on average, and gave an order to 10 of 11 that really have none."}, "notes": ["The moments are spins alone, and a site's is that within a sphere whose radius is about 0.4 of its atom's shortest bond.", "A label such as Yb2 counts that element's sites, in the structure's order.", "The values with spin–orbit coupling rest on a further run, with no atom moved and the spins started along c. All the others leave it out.", "The polarisation is averaged over about 0.1 eV.", "r²SCAN binds trivalent Yb too weakly, by about 0.6 eV for each Yb atom beyond its usual error, and divalent YbCl₂ by 0.4, in our tests against measurement. It also puts Yb's filled 4f levels too high, which narrows the gap of a compound of divalent Yb or closes it.", "With a U, an order of the d orbitals can distort a crystal far more than it really does."], "caution": "Some of these results are doubtful; see the notes after them.", "structure": {"cell": {"a": 5.241, "b": 5.525, "c": 7.566, "alpha": 90, "beta": 90.54, "gamma": 90.42}, "sites": [["Yb", "2i", 0.0168, 0.4324, 0.2456], ["Yb", "2i", 0.4791, 0.9338, 0.2499], ["V", "1a", 0, 0, 0], ["V", "1b", 0, 0, 0.5], ["V", "1e", 0.5, 0.5, 0], ["V", "1h", 0.5, 0.5, 0.5], ["O", "2i", 0.1092, 0.9623, 0.7466], ["O", "2i", 0.1903, 0.7036, 0.0563], ["O", "2i", 0.2076, 0.6915, 0.4466], ["O", "2i", 0.3042, 0.2003, 0.0539], ["O", "2i", 0.3039, 0.1996, 0.4448], ["O", "2i", 0.3954, 0.4652, 0.7513]], "relaxed_in": "r²SCAN+U (U = 1 eV on V)", "starting_structure": "a measured one from the Crystallography Open Database"}, "values": {"magnetic_order": "ferrimagnetic", "kind_of_order_is_decided_in_this_method": true, "net_moment_μB_per_formula_unit": 1.0, "magnetisation_T": 0.21, "site_moments_μB": {"Yb2": -0.65, "Yb1": -0.65, "V1": 1.34, "V3": 1.37, "V4": 1.07, "V2": 1.41}, "spin_polarisation_at_fermi_level_percent": 100, "whole_band_gap_of_the_insulating_spin_eV": 2.61, "with_spin_orbit": {"sizes_of_spin_moments_μB": {"Yb": 0.57, "V": {"from": 1.09, "to": 1.42}}, "net_spin_moment_μB_per_formula_unit": 1.1}, "without_it_on_the_same_k_points": {"sizes_of_spin_moments_μB": {"Yb": 0.65, "V": {"from": 1.07, "to": 1.41}}, "net_spin_moment_μB_per_formula_unit": 1.0}, "list_of_orders": [{"order": "the ground state's order (spins opposed in none of the V1–V2 pairs at 3.78 Å, none of the V3–V4 pairs at 3.78 Å, none of the V1–V3 pairs at 3.79 Å, none at 3.82 Å, none of the Yb1–Yb2 pairs at 3.67 Å and all of the V1–Yb1 pairs at 3.03 Å)", "energy_meV_per_magnetic_atom": 0}, {"order": "spins opposed in none of the V1–V2 pairs at 3.78 Å, none of the V3–V4 pairs at 3.78 Å, none of the V1–V3 pairs at 3.79 Å, none at 3.82 Å, half of the Yb1–Yb2 pairs at 3.67 Å and all of the V1–Yb1 pairs at 3.03 Å", "energy_meV_per_magnetic_atom": 7.7}, {"order": "spins opposed in none of the V1–V2 pairs at 3.78 Å, none of the V3–V4 pairs at 3.78 Å, none of the V1–V3 pairs at 3.79 Å, none at 3.82 Å, half of the Yb1–Yb2 pairs at 3.67 Å and half of the V1–Yb1 pairs at 3.03 Å", "energy_meV_per_magnetic_atom": 9.9}, {"order": "spins opposed in all of the V1–V2 pairs at 3.78 Å, all of the V3–V4 pairs at 3.78 Å, all of the V1–V3 pairs at 3.79 Å, all at 3.82 Å, none of the Yb1–Yb2 pairs at 3.67 Å and all of the V1–Yb1 pairs at 3.03 Å", "energy_meV_per_magnetic_atom": 33}]}, "measured": ["The measured magnetic order of its V atoms is antiferromagnetic, in a G-type pattern, at 1.5 K, by neutron diffraction, on a polycrystal (Muñoz et al., Journal of Materials Chemistry, 2003).", "A real order can be non-collinear, or repeat over a longer distance than any of the few arrangements that are calculated."], "ground_state": {"method": "r²SCAN+U", "program": "dft", "energy_above_hull_meV_per_atom": 0}, "notes_on_the_results": {"notes": ["By their coarse meshes of k-points, the list's energies can be several meV off.", "The crystal's relaxation began in space group Pnma with 20 atoms in the primitive cell, and didn't keep that symmetry.", "Spins are opposed in all of the V1–Yb1 pairs at 3.03 Å and in all of the V3–Yb2 pairs at 3.06 Å. The pairs of V spins that O bridges at over 140° are V–O–V at 3.79 Å (144 to 147°) and 3.82 Å (146 to 148°).", "This is the lowest state found from 61 collinear starts. The list's distances and energies, per Yb or V atom, are from rougher runs with fewer k-points, on the structure relaxed from parallel spins. Some spins of a parallel start turned over by themselves, so there is no relaxed parallel state to compare with. One of the rougher runs did end with its spins parallel, at +34 on the list's scale. The list leaves out further states, from +11.4 up.", "The electrons with a U may settle in several states, and this is the lowest that a search found in this cell. The orbitals with a U have less symmetry than the starting structure, and the atoms were free to follow.", "It is a half-metal, with its gap in the minority spin.", "The crystal comes out as a metal with its U, which suits insulators: a U favours moments, and an order of charges or orbitals that would open a gap can be missed."]}}